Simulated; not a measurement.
{"film": "amorphous In–Ga oxide (In:Ga = 1:2)", "defect": "one N in place of an O", "series": "N atoms in place of O in amorphous In–Ga oxide (In:Ga = 1:2), from site to site", "method": "Plane-wave PAW DFT in our DFT code, at the one k-point (¼, ¼, ¼) and at the film's own fixed lattice. r²SCAN found the structures, with the middle of a smooth cutoff at 330 eV in the searches and then at 540 eV. HSE06, DD-PBE0 and HISS are single points at those structures, at 510 eV. DD-PBE0 has 1/ε∞ = 0.284 of exact exchange, by the film's calculated ε∞, and HISS is a double range-separated hybrid. An even number of electrons was relaxed without spin, and then tested for a lower magnetic state in r²SCAN, but not in the hybrids. \"HSE06, relaxed\" is no single point, but has each structure converged again in HSE06. At each charge DFT relaxed starting structures about the site. Where a first round of those gave a form of the wanted sort, with an even number of electrons, a learned potential proposed more. The lowest form of that sort was taken, which needn't be the lowest in the cell. Where hops were searched, it then settled, step by step, into any lower minimum that it reaches with its charge kept, either over less than 0.2 eV or, if that minimum is no hop away, by a way no higher than its lowest hop. The film wasn't annealed about it. At −1 it's the ion N³⁻ at the chosen O's site, or within 2.5 Å of it. At 0 that N has one hole, and at +1 it's bonded to a neighbouring O, wherever the two then lie. A lone N with two holes, or one that is bonded to several O, wasn't searched. A single hole counts as trapped if two atoms have at least 0.45 of its spin in r²SCAN, by Hirshfeld's moments. r²SCAN tends to spread a hole, and to distort the film too little about it. It may find none where a hybrid would, and the hybrids' single points may bind one too weakly. That, or a missed form, would make the correlation energy U too low. A formation energy has the Fermi level at the same method's conduction edge, counts N from ½N₂ and O from ½O₂ at rest, and has Kumagai and Oba's correction for a charge's images. A level (q/q′) is the Fermi level at which those charges' lowest forms tie. Unless they say otherwise, levels are counted from the same method's conduction edge in the perfect cell, with its atoms at rest, so a positive one is in the band. The valence edge is that cell's highest filled level, and a level under it means that the holes would rather be in the band. Two charges' forms may lie at different places, and what is calculated from both then includes the energy of that move. The edges are from a 2×2×2 mesh through Γ. Electrons that spread over more than a quarter of the atoms are the band's, and give no value. Atoms' charges and spins, lengths and harmonic wavenumbers are r²SCAN's, the last with all but the defect's own atoms held. A free energy adds the ideal gases, those atoms' modes and an O₂'s spin states, less the chosen O's three modes for each O of the film that those atoms include or replace, and no other change in the film's vibrations or edges. To see whether the glass itself had relaxed, each of r²SCAN's forms was undone and relaxed, which can miss a gain. A form one hop away wasn't, and may include one. It's the end of a hop that was recorded, and others may end lower. In, Ga and Zn count as bonded to O, F or N within 2.65, 2.35 and 2.5 Å, and to Cl within 0.35 more. Two anions are bonded within 2.1 Å, or 2.3 with Cl. A metal's count of O leaves out an added O₂. Its bond to O is broken or made if it passes that length by 0.15 Å on both sides. Coordinates are in Å from the middle of the defect's anions, or from the O that has most of a lone hole, as are a form's distances to the chosen site and to other forms. The film's change leaves out any atom that is added or taken out, with its bonds.", "film's_making": "The film is modelled by 8 cubic, periodic and stoichiometric cells of 180 atoms, with no surface and no hydrogen of their own. A learned potential cooled each from a melt, at 10 K/ps from 1,900 to 700 K, at no pressure. r²SCAN relaxed the cells to zero pressure, though a cube keeps a shear stress of about 1 GPa, and aged them: it put a vacancy (neutral, and +2) or a proton at each O, or a hydride beside each metal atom, relaxed, undid that and relaxed again, and kept any form that was over 0.04 eV lower with no O–O or metal–metal bond. A wider search can still find lower ones. A sputtered or ALD film isn't made so, and its structure may differ.", "known_errors": "At 30 sites of ten such defects in three compositions, r²SCAN's search was repeated with up to twice the starts and other random shakes. Of their 55 forms, 51 kept their energy within 0.05 eV. The other four differed by 0.3 to 0.5 eV (20 to 35% of r²SCAN's mean gap), two each way, so a search can miss a lower form. In cells four times as large, relaxed again in r²SCAN at the lower cutoff and with no new search, 55 formation energies moved by 0.13 eV, and 39 levels by 0.12 (root mean squares; both about 9% of that gap). Those of charged added O, of two holes and of two trapped electrons moved by up to 0.5. At the same structures, 16 r²SCAN levels differed in VASP by 0.04 eV, and 47 formation energies by 0.08 (root mean squares; 3 and 6% of that gap). From each method's conduction edge, 27 two-electron levels of added O, and of N, F or Cl in an O's place, lay on average 0.60 eV higher in r²SCAN than in the RPA with G₀W₀'s edge, and 0.42 higher in HSE06 (20 and 14% of G₀W₀'s gap). DD-PBE0's and HISS's differed from the RPA's by 2 and 4% of it (root mean squares).", "lab_check": "No energy or level of this defect in an amorphous film was compared with a measurement, so those and their trends with composition are unchecked. In crystals, the enthalpies of making Zn₃N₂, GaN and InN from their metals' oxides and N₂, with O₂ given off, were compared with measured ones, at 298 K and with r²SCAN's harmonic modes. HSE06's were 8% too low (0.39 eV for each N; a root mean square), which misses our bar of 0.2 eV, DD-PBE0's 8%, r²SCAN's 6% and HISS's 3%. HSE06's changes between metals were off by 22% of the measured changes, within our bar of 50%. In crystalline ZnO, the (0/−1) level's depth under the conduction edge was compared with a measured optical threshold. HSE06's was 45% too shallow (0.95 eV), which misses our bar of 0.3 eV, r²SCAN's 72%, DD-PBE0's 30% and HISS's 27%, though a threshold can overstate a level's depth. There HSE06 puts most of the neutral form's hole on N, as is observed. The level's change between oxides is unchecked. HSE06's gap of amorphous InGaZnO₄ is 21% under measured ones, and DD-PBE0's and HISS's are 8 to 9% over.", "cell": {"atoms": "In24 Ga48 O108", "side_Å": 13.18, "film's_density_g/cm³": 5.82}, "site": "cell 8, site 95 (In2Ga), an O that was chosen at random, apart from its cell's others", "that_O_in_the_perfect_film": {"its_metals_(and_how_many_O_each_has)": "Ga at 1.82 Å (5 O), In at 2.10 Å (5 O), In at 2.21 Å (5 O)", "Bader_charge_e": -1.3, "electron's_potential_energy_over_the_mean_at_O_eV": 0.07, "atoms_within_3.5_Å_of_it_xyz": "O 0.00 0.00 0.00; Ga -0.27 0.77 -1.63; In -1.78 -0.38 1.05; In 1.77 -1.26 0.37; O -0.50 -1.14 -2.50; O 2.35 -0.90 -1.63; O -1.89 -2.34 0.19; O -0.49 2.82 -0.98; O 2.62 0.25 1.54; O 0.76 -2.32 1.84; Ga 1.99 2.00 1.28; O 2.22 2.15 -0.50; O -1.13 -0.30 3.02; O -2.20 1.70 1.68; O 1.04 1.34 -2.80; Ga -1.69 -2.30 -1.63; O -3.38 0.28 -0.11; O -1.80 1.35 -2.62; O 0.51 2.85 1.95"}, "cell's_gap_eV": {"r²SCAN": 1.74, "HSE06": 2.8, "DD-PBE0": 3.84, "HISS": 3.78, "HSE06, relaxed": 2.84}, "calculated_static_permittivity_in_the_correction": 12.8, "charges": [{"charge": "+1", "starting_structures": "33", "it_is": "N bonded to an O", "bonds": ["O–N at 1.550 Å"], "its_anions": [{"atom": "O", "its_metals_(and_how_many_O_each_has)": "Ga at 1.90 Å (4 O), Ga at 2.03 Å (4 O)", "Bader_charge_e": -0.94}, {"atom": "N", "its_metals_(and_how_many_O_each_has)": "Ga at 1.87 Å (3 O), In at 2.26 Å (4 O), In at 2.31 Å (4 O)", "Bader_charge_e": -0.89}], "from_the_chosen_site_Å": 1.46, "film's_change": {"furthest_move": "O by 0.75 Å", "move_over_0.5_Å": "1 O"}, "atoms_within_3.5_Å_xyz": "O -0.11 -0.44 -0.63; N 0.11 0.44 0.63; Ga 0.00 1.99 -0.42; Ga -1.60 -1.57 -0.33; Ga 1.63 -1.10 -1.44; In 2.04 -0.44 1.52; In -1.59 0.45 2.13; O -1.78 -1.56 1.47; O 2.75 -0.10 -0.46; O 1.25 2.09 -1.75; O -1.57 2.29 -1.49; O 1.53 -2.75 -0.54; O -2.98 -0.68 -1.16; O 0.99 -1.46 3.01", "its_own_atoms'_wavenumbers_cm⁻¹": [746, 669, 587, 472, 335, 256], "formation_energy_eV": {"r²SCAN": 6.0, "HSE06": 6.1, "DD-PBE0": 6.57, "HISS": 6.69, "HSE06, relaxed": 6.12}, "of_which_the_images'_correction_in_r²SCAN_eV": 0.1, "to_add_for_a_free_energy_eV": {"against": "1 bar of N₂ and 0.2 bar of O₂"}}, {"charge": "0", "starting_structures": "8, of which 1 shared their charge with a band, or had no bond to hold it", "its_anions": [{"atom": "N", "its_metals_(and_how_many_O_each_has)": "Ga at 1.87 Å (4 O), In at 2.15 Å (4 O), In at 2.22 Å (4 O)", "Bader_charge_e": -1.13, "spin": 0.8}], "atoms_with_at_least_0.1_of_the_hole's_spin": [{"atom": "N", "its_metals_(and_how_many_O_each_has)": "Ga at 1.87 Å (4 O), In at 2.15 Å (4 O), In at 2.22 Å (4 O)", "Bader_charge_e": -1.13, "spin": 0.8, "is_the_defect's_own_atom": true}], "from_the_chosen_site_Å": 0.1, "film's_change": {"furthest_move": "O by 0.08 Å"}, "atoms_within_3.5_Å_xyz": "N 0.00 0.00 0.00; Ga -0.25 0.90 -1.62; In -1.82 -0.32 1.11; In 1.83 -1.19 0.41; O -0.46 -1.08 -2.45; O -1.87 -2.28 0.22; O 2.44 -0.86 -1.62; O 0.85 -2.28 1.91; O -0.46 2.91 -0.97; O 2.68 0.34 1.57; O 2.22 2.20 -0.48; Ga -1.67 -2.23 -1.60; Ga 2.06 2.10 1.31; O -1.11 -0.24 3.06; O -2.18 1.78 1.71; O 1.07 1.42 -2.80; O -3.40 0.35 -0.06; Ga 1.30 -1.81 -2.67; O -1.77 1.46 -2.62", "formation_energy_eV": {"r²SCAN": 4.51, "HSE06": 4.55, "DD-PBE0": 4.55, "HISS": 4.61, "HSE06, relaxed": 4.55}}, {"charge": "−1", "starting_structures": "25", "it_is": "a nitride ion", "its_anions": [{"atom": "N", "its_metals_(and_how_many_O_each_has)": "Ga at 1.86 Å (3 O), Ga at 2.00 Å (3 O), In at 2.11 Å (4 O), In at 2.24 Å (4 O)", "Bader_charge_e": -1.59}], "from_the_chosen_site_Å": 0.27, "film's_change": {"furthest_move": "Ga by 0.81 Å", "move_over_0.5_Å": "1 Ga", "bonds_broken": "2 Ga–O", "bonds_made": "1 Ga–O"}, "atoms_within_3.5_Å_xyz": "N 0.00 0.00 0.00; Ga -0.37 0.41 -1.78; Ga 1.21 1.34 0.86; In -1.85 -0.49 0.90; In 1.58 -1.58 0.24; O 2.36 -0.02 1.41; O 2.09 2.01 -0.60; O -0.59 -1.40 -2.56; O 2.25 -1.15 -1.76; O -0.65 2.85 -1.05; O 0.58 -2.57 1.80; O 0.30 2.62 1.84; O -2.05 -2.50 0.09; O 0.88 1.15 -2.91; O -2.41 1.54 1.61; O -1.38 -0.52 2.93; O -1.90 1.16 -2.68", "its_own_atoms'_wavenumbers_cm⁻¹": [678, 624, 461], "highest_filled_Kohn–Sham_level,_where_it's_over_the_valence_edge_and_lies_at_the_defect,_from_the_conduction_edge_eV": {"HSE06": -2.52, "DD-PBE0": -3.52, "HISS": -3.36, "HSE06, relaxed": -2.57}, "formation_energy_eV": {"r²SCAN": 3.94, "HSE06": 3.68, "DD-PBE0": 3.28, "HISS": 3.53, "HSE06, relaxed": 3.64}, "of_which_the_images'_correction_in_r²SCAN_eV": 0.11, "to_add_for_a_free_energy_eV": {"against": "1 bar of N₂ and 0.2 bar of O₂", "100 °C": -0.04}}], "between_the_charges'_forms_in_r²SCAN_Å": {"+1 and 0": 1.4, "+1 and −1": 1.7, "0 and −1": 0.4}, "levels_from_the_conduction_edge_eV": {"(+1/−1)": {"r²SCAN": -1.03, "HSE06": -1.21, "DD-PBE0": -1.64, "HISS": -1.58, "HSE06, relaxed": -1.24}, "(+1/0)": {"r²SCAN": -1.48, "HSE06": -1.54, "DD-PBE0": -2.02, "HISS": -2.09, "HSE06, relaxed": -1.57}, "(0/−1)": {"r²SCAN": -0.58, "HSE06": -0.87, "DD-PBE0": -1.27, "HISS": -1.08, "HSE06, relaxed": -0.91}}, "those_levels_over_the_valence_edge_eV": {"(+1/−1)": {"r²SCAN": 0.71, "HSE06": 1.6, "DD-PBE0": 2.2, "HISS": 2.2, "HSE06, relaxed": 1.6}, "(+1/0)": {"r²SCAN": 0.26, "HSE06": 1.26, "DD-PBE0": 1.83, "HISS": 1.69, "HSE06, relaxed": 1.27}, "(0/−1)": {"r²SCAN": 1.17, "HSE06": 1.93, "DD-PBE0": 2.57, "HISS": 2.7, "HSE06, relaxed": 1.93}}, "correlation_energy_U,_the_second_electron's_level_less_the_first's_eV": {"r²SCAN": 0.91, "HSE06": 0.67, "DD-PBE0": 0.74, "HISS": 1.01, "HSE06, relaxed": 0.66}, "stablest_of_these_charges_at_the_conduction_edge,_before_any_hop": {"r²SCAN": "−1", "HSE06": "−1", "DD-PBE0": "−1", "HISS": "−1", "HSE06, relaxed": "−1"}, "those_methods_agree_on_it": true, "formation_energy_of_this_site's_bare_vacancy,_before_any_settling_elsewhere,_by_charge_eV": {"+2": {"r²SCAN": 3.9, "HSE06": 4.04, "DD-PBE0": 4.94, "HISS": 5.02, "HSE06, relaxed": 4.12}, "0": {"r²SCAN": 3.7, "HSE06": 3.4, "DD-PBE0": 3.44, "HISS": 3.7, "HSE06, relaxed": 3.4}}, "energy_of_filling_it_from_½N₂,_with_electrons_at_the_conduction_edge_eV": {"from charge 0 to −1": {"r²SCAN": 0.23, "HSE06": 0.28, "DD-PBE0": -0.16, "HISS": -0.17, "HSE06, relaxed": 0.24}, "from charge +2 to −1": {"r²SCAN": 0.03, "HSE06": -0.36, "DD-PBE0": -1.66, "HISS": -1.49, "HSE06, relaxed": -0.48}}, "repeats": [{"method": "Exact exchange with RPA correlation in our DFT code, on r²SCAN's orbitals, with a screening cutoff of 200 eV and at the same k-point and structures. The program warns of so coarse a mesh, but in one InGaZnO₄ cell a 2×2×2 one moved a level and two barriers of vacancies or H by under 0.01 eV (about 1% of a barrier). The gap and the edge are G₀W₀'s, on r²SCAN, with a 2×2×2 mesh and a screening cutoff of 100 eV, and the images' correction is r²SCAN's.", "cell's_gap_eV": 3.29, "level_(+1/−1)_from_the_conduction_edge_eV": -1.69}], "note_on_the_runs": "A run of rough relaxations has up to four, with the time of all and the steps of the longest.", "run_times": ["rough r²SCAN relaxations of a search, in our DFT code, 27 runs (180 atoms): 73 to 917 s each on 4 vCPUs (AMD EPYC, Intel Xeon).", "relaxations with a learned potential, and not DFT, 2 runs (180 atoms): 7 to 8 s each on one shared H100.", "r²SCAN relaxation and single point, in our DFT code, 4 runs (180 atoms): 241 to 610 s each on 8 vCPUs (AMD EPYC, Intel Xeon).", "single points in HSE06, DD-PBE0, HISS, with the search for lower states, in our DFT code, 3 runs (180 atoms): 41 to 94 s each on one H100.", "HSE06 relaxation and single point, in our DFT code, 3 runs (180 atoms): 24 to 53 s each on one H100.", "r²SCAN force constants by finite differences, in our DFT code, 3 runs (180 atoms): 294 to 577 s each on 8 vCPUs (AMD EPYC, Intel Xeon).", "the molecule N₂ in each method, with its modes, in our DFT code (2 atoms): 132 s on 8 vCPUs (AMD EPYC).", "the molecule O₂ in each method, in our DFT code (2 atoms): 44 s on one H200.", "single point with r²SCAN, then GW, in our DFT code (180 atoms): 53 s on one H100.", "single point with r²SCAN, then the RPA, in our DFT code, 2 runs (180 atoms): 314 to 320 s each on one H100.", "rough r²SCAN relaxations of a search, in our DFT code (180 atoms): 70 s on 8 vCPUs (AMD EPYC).", "single points in HSE06, DD-PBE0, HISS, with the search for lower states, in our DFT code (180 atoms): 38 s on one H200.", "HSE06 relaxation and single point, in our DFT code (180 atoms): 19 s on one H200.", "single points in r²SCAN, HSE06, DD-PBE0, HISS, with the search for lower states, in our DFT code (180 atoms): 131 s on one H200.", "single points in HSE06, with the search for lower states, in our DFT code (180 atoms): 2,797 s on 32 vCPUs (Intel Xeon)."]}